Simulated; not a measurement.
{"formula": "Sc4Pt5Zn", "space_group": "P4/mmm", "property": "optical response and colour of a metal", "method": {"name": "r²SCAN", "program": "dft", "known_error": "In our tests on 21 metals, its reflectance near 633 nm missed the measured one by 4 percentage points in the median, but by 19 to 28 in copper, TiN and AuAl₂, and in an earlier test by 38 in VN."}, "notes": ["The spectrum is that of independent particles, without local fields or spin–orbit coupling. The free electrons' damping isn't calculated, but taken as 0.1 eV. The transitions between bands are smeared by 0.1 eV, and their lifetimes, which would smooth peaks and dips, are left out.", "A reflectance is a flat surface's at normal incidence, and the colour is that of its mirror reflection in daylight. They and ε are means over polarisations. The film is free-standing and has that mean ε, and the sunlight is AM1.5G. The sphere is far smaller than the wavelength, and a value for a range is a mean over photon energy. The dip is the lowest clear local minimum from 390 to 750 nm, and its place is only rough.", "The lowest plasmon is taken as the first energy at which ε₁ rises through zero with an ε₂ under 2, or under 5 if that zero is sharp. The strongest peak of energy loss can lie far higher. Over 8 eV ε₁ often grazes zero, so the plasmon can be many eV wide, and another zero could have counted. Its energy hasn't been tested against measurement."], "structure": {"cell": {"a": 3.276, "c": 15.845}, "sites": [["Sc", "2g", 0, 0, 0.1052], ["Sc", "2g", 0, 0, 0.3136], ["Pt", "1c", 0.5, 0.5, 0], ["Pt", "2h", 0.5, 0.5, 0.2099], ["Pt", "2h", 0.5, 0.5, 0.411], ["Zn", "1b", 0, 0, 0.5]], "relaxed_in": "r²SCAN", "starting_structure": "a calculated one from the Alexandria database"}, "values": {"unscreened_plasma_energy_of_free_electrons_eV": 6.2, "least_unscreened_plasma_energy_over_polarisations_eV": 5.21, "polarisation_of_plasmon_and_onset": "across c", "lowest_plasmon_eV": 12.18, "interband_onset_eV": null, "reflectance_percent": {"450 nm": 29, "550 nm": 48, "633 nm": 60, "650 nm": 62}, "permittivity_at_633_nm": {"ε1": -6.4, "ε2": 9.0}, "dip_in_reflectance": {"wavelength_nm": 420, "reflectance_percent": 26}, "interband_ε2": {"0.5 eV": 44, "0.75 eV": 34, "1 eV": 21, "1.25 eV": 13, "1.5 eV": 11, "2 eV": 8.3, "3 eV": 5.6, "5 eV": 16}, "plasmonic_quality_−ε1/ε2_at_633_nm": 0.71, "colour_CIELAB": {"L*": 76, "a*": 2, "b*": 22, "C*": 22}, "sunlight_absorbed_by_an_opaque_piece_percent": 36, "daylight_through_a_10_nm_film_percent": 46, "width_of_hyperbolic_range_eV": 0.0, "absorption_of_a_small_sphere_in_water_um2_per_um3": {"400 to 700 nm": 28, "700 to 1350 nm": 5.7}, "mean_interband_ε2_from_800_to_2500_nm": 23}, "ground_state": {"method": "r²SCAN", "program": "dft", "energy_above_hull_meV_per_atom": 25, "magnetic_order": "none"}, "notes_on_the_results": {"notes": ["The free electrons' plasma energy is 6.20 eV (6.6 across c and 5.2 along c). The plasmon is given for light polarised across c, where the crystal conducts best. That polarisation's ε₁ first rises through zero at 2.68 eV, but with an ε₂ of 6.0 that is too damped to count as a plasmon. The lowest zero that is sharp, or has little loss, is the plasmon at 12.18 eV.", "Up to 8 eV, the mean ε₂ of the transitions between bands has a local peak of 18 at 4.8 eV. For light polarised across c, the ε₂ of the transitions between bands is already over 1 at 0.3 eV, the lowest energy that is looked at, so no onset is given. A clear window, in which it stays under 1 just above the plasmon, is looked for only where the plasmon lies under 5 eV.", "At 633 nm, by axis, ε is −5.3 + 9.8i across c and −8.5 + 7.5i along c. Depending on the polarisation, it reflects 56% across c and 68% along c, a contrast of 12 points.", "Between 0.5 and 5 eV, a small sphere of it in water absorbs with its most prominent peak at 2.60 eV, where its cross-section for each volume is 37 μm² per μm³ and ε is −0.57 + 5.4i for the polarisation that absorbs most. The sphere's plasmon needs ε₁ near −3.5 and a small ε₂.", "From 4.88 eV to 5.00 eV, ε₁ is negative for one polarisation and positive for another. But to count as hyperbolic it has to be larger in size than ε₂ in both, and no such range is 0.05 eV wide. Within that stretch it comes nearest at 4.94 eV, where ε is −1.6 + 17i across c and 1.6 + 17i along c."]}, "run_times": {"this_property": ["r²SCAN single point with independent-particle optics (10 atoms, 507 k-points, 172 bands, k·p interpolation between the k-points): 2.5 min on 4 vCPUs (AMD EPYC)."]}}